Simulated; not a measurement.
{"material": "Ba₀.₅Pb₀.₅Hf₀.₂₅Ti₀.₇₅O₃/La₀.₅Bi₀.₅InO₃ on La₀.₅Bi₀.₅InO₃(001)", "family": "junctions of perovskite oxides", "design": {"substrate": "La0.5Bi0.5InO3", "face": "001", "first": "Ba0.5Pb0.5Hf0.25Ti0.75O3", "second": "La0.5Bi0.5InO3"}, "junction": "Ba₀.₅Pb₀.₅Hf₀.₂₅Ti₀.₇₅O₃/La₀.₅Bi₀.₅InO₃ on La₀.₅Bi₀.₅InO₃(001)", "structure": "perovskite", "substrate": "La₀.₅Bi₀.₅InO₃", "face": "(001)", "method": {"program": "dft", "version": "0.2.0 for most permittivities and relaxations of superlattices", "settings": "PAW at 520 eV. Each layer is relaxed in r²SCAN as a strained bulk crystal. Its band edges are those of a dielectric-dependent hybrid, which is PBE0 with its share of exact exchange set once to the inverse of the layer's electronic permittivity in r²SCAN. r²SCAN adds the shifts from a finer k-mesh and from spin–orbit coupling. The potentials at the atoms of an r²SCAN superlattice line up the two layers, whose middles are held while the interfaces relax, and the barriers are the mean of its two interfaces'."}, "check_against_measurements": {"summary": "The barrier for holes was compared with five measured junctions (Schafranek et al., 2011; Treske et al., 2015; Baniecki et al., 2017; Kim et al., 2019; Hoffmann et al., 2026), which are too few for a verdict. Two of the five are photoemission values that their authors think 0.3 and 0.4 eV too small, and two more junctions were left out since laboratories disagree. Its mean error was 0.58 eV in a value, more than the measured values' mean size of 0.34 eV, and 0.43 eV in a change between two junctions, which beats predicting no change (0.73 eV) only through one of the five. Two barriers calculated as 1.1 eV were measured as 0.16 and 0.30 eV, and one calculated as −0.54 eV as 0.15 eV. HSE06, which hadn't been chosen beforehand, did better on the same five, with 0.37 eV in a value and 0.16 eV in a change. The barrier for electrons did worse than predicting no change, with a mean error of 1.2 eV on six junctions, whose values were derived from valence offsets and gaps, or from tunnelling fits that their authors call underestimates (Kim et al., 2017 and 2019; Cho et al., 2021). Alloys and the gaps are unchecked.", "properties": {"barrier for holes": {"bar": "missed, with too few cases, an error in a change of 0.43 eV, against a bar of 0.35 and 0.73 for predicting no change, and an error in a value of 0.58 eV, against a bar of 0.17", "least_change_taken_as_resolved": "0.75 eV"}}, "failed": {"barrier for electrons": "an error in a change of 0.83 eV, against a bar of 0.13 and 0.27 for predicting no change"}}, "warnings": "An alloy is one small ordered cell, the interfaces are undoped, and the atoms don't vibrate. Whether a layer could be grown, or would relax its strain, separate or take another structure, is untested. Each bulk layer keeps a centre of inversion, so a ferroelectric is calculated unpolarised. The superlattice's free planes can polarise. In five junctions with a titanate, barring their moves in the plane changed the r²SCAN line-up by up to 0.05 eV. Relaxed in the DFT code's r²SCAN, eleven alloys' lattice constants lay from 0.1% below to 0.8% above the interpolated ones, so an alloy's strains can be out by that much. Two B cations in equal amounts are in rock-salt order, whose gap may be far from a random alloy's. The layers share an AO plane at one interface and a BO₂ plane at the other, and the barriers are the mean of the two. Those planes leave no charge even where the cations' valences differ, so any electron gas is left out.", "definitions": "The barrier for electrons is the second layer's conduction edge less the first's, and that for holes is the first's valence edge less the second's. Of the four methods, the last is the result, and the only one that the check against measurements speaks of. The substrate only sets the lattice in the plane. Strain is positive under tension, against a lattice that in an alloy is interpolated linearly between calculated ones.", "barriers_from_the_first_layer_into_the_second_eV": {"r²SCAN": {"electrons": 1.887, "holes": -0.281}, "HSE06": {"electrons": 1.673, "holes": -0.208}, "dielectric-dependent hybrid": {"electrons": 1.782, "holes": -0.064}, "that hybrid with spin–orbit coupling": {"electrons": 1.218, "holes": -0.055}}, "calculated_alignment": "between straddling and staggered, as one barrier is under 0.1 eV", "layers": [{"material": "Ba₀.₅Pb₀.₅Hf₀.₂₅Ti₀.₇₅O₃", "is_an_ordered_model_of_an_alloy": true, "strains_along_the_cell_vectors_in_the_plane_percent": [2.56, 2.56], "principal_strains_in_the_plane_percent": [2.56, 2.56], "strain_along_the_growth_percent": -1.34, "mean_bonds_A": {"Hf–O": 2.093, "Ti–O": 2.009}, "mean_B_O_B_angles_degrees": {"in the plane": 178.1, "across the plane": 178.2}, "electronic_permittivity_r2scan": 6.19, "share_of_exact_exchange": 0.162, "orbitals_of_the_edges_r2scan": {"valence": {"O 2p": 0.781, "Pb 6s": 0.21, "Pb 6p": 0.008}, "conduction": {"Ti 3d": 0.996}}, "gap_eV": {"r²SCAN": 1.965, "HSE06": 2.828, "dielectric-dependent hybrid": 2.852, "that hybrid with spin–orbit coupling": 2.825}, "structure_before_relaxing_A": {"symbols": ["O", "O", "O", "O", "O", "O", "O", "O", "O", "O", "O", "O", "Hf", "Ti", "Ti", "Ti", "Ba", "Pb", "Ba", "Pb"], "cell": [[5.815, 0.0, 0.0], [0.0, 5.815, 0.0], [0.0, 0.0, 7.89842]], "positions": [[1.308375, 1.599125, -0.19745], [4.215875, 1.308375, 0.19745], [1.599125, 4.506625, -0.19745], [4.506625, 4.215875, 0.19745], [0.290765, 0.0, 1.974605], [2.616735, 2.9075, 1.974605], [1.308375, 1.599125, 4.14666], [4.215875, 1.308375, 3.75176], [1.599125, 4.506625, 4.14666], [4.506625, 4.215875, 3.75176], [-0.290765, 0.0, 5.923815], [3.198265, 2.9075, 5.923815], [0.0, 0.0, 0.0], [2.9075, 2.9075, 0.0], [0.0, 0.0, 3.94921], [2.9075, 2.9075, 3.94921], [2.9075, 0.0, 1.974605], [0.0, 2.9075, 1.974605], [2.9075, 0.0, 5.923815], [0.0, 2.9075, 5.923815]]}, "structure_after_relaxing_A": {"symbols": ["O", "O", "O", "O", "O", "O", "O", "O", "O", "O", "O", "O", "Hf", "Ti", "Ti", "Ti", "Ba", "Pb", "Ba", "Pb"], "cell": [[5.815, 0.0, 0.0], [0.0, 5.815, 0.0], [-0.012878, 3.4e-05, 7.911386]], "positions": [[1.486788, 1.488118, 7.879674], [4.315384, 1.488161, 0.031272], [1.486738, 4.326873, 7.880114], [4.315334, 4.326916, 0.031712], [0.020098, 0.000251, 2.05449], [2.941373, 2.907313, 2.003116], [1.437891, 1.471241, 3.984922], [4.364319, 1.471266, 3.926945], [1.437803, 4.343768, 3.984441], [4.364231, 4.343793, 3.926464], [5.782024, -0.000217, 5.856896], [2.860749, 2.907721, 5.90827], [-0.0, -0.0, 0.0], [2.9075, 2.9075, 0.0], [-0.006439, 1.7e-05, 3.955693], [2.901061, 2.907517, 3.955693], [2.876973, -2.1e-05, 2.005089], [-0.201147, 2.907749, 2.064862], [2.925149, 5.5e-05, 5.906297], [0.188269, 2.907285, 5.846524]]}}, {"material": "La₀.₅Bi₀.₅InO₃", "is_an_ordered_model_of_an_alloy": true, "strains_along_the_cell_vectors_in_the_plane_percent": [0.0, 0.0], "principal_strains_in_the_plane_percent": [0.0, 0.0], "strain_along_the_growth_percent": 0.21, "mean_bonds_A": {"In–O": 2.177}, "mean_B_O_B_angles_degrees": {"in the plane": 142.4, "across the plane": 140.9}, "electronic_permittivity_r2scan": 5.13, "share_of_exact_exchange": 0.195, "orbitals_of_the_edges_r2scan": {"valence": {"O 2s": 0.005, "O 2p": 0.831, "In 5p": 0.005, "La 5d": 0.011, "Bi 6s": 0.131}, "conduction": {"O 2s": 0.149, "O 2p": 0.158, "In 5s": 0.343, "In 5p": 0.016, "La 6s": 0.065, "La 5d": 0.041, "La 4f": 0.01, "Bi 6s": 0.038, "Bi 6p": 0.175}}, "gap_eV": {"r²SCAN": 3.571, "HSE06": 4.292, "dielectric-dependent hybrid": 4.57, "that hybrid with spin–orbit coupling": 3.988}, "structure_before_relaxing_A": {"symbols": ["O", "O", "O", "O", "O", "O", "O", "O", "O", "O", "O", "O", "In", "In", "In", "In", "La", "Bi", "La", "Bi"], "cell": [[5.815, 0.0, 0.0], [0.0, 5.815, 0.0], [0.0, 0.0, 8.224]], "positions": [[1.308375, 1.599125, -0.205591], [4.215875, 1.308375, 0.205591], [1.599125, 4.506625, -0.205591], [4.506625, 4.215875, 0.205591], [0.290762, 0.0, 2.056], [2.616738, 2.9075, 2.056], [1.308375, 1.599125, 4.317591], [4.215875, 1.308375, 3.906409], [1.599125, 4.506625, 4.317591], [4.506625, 4.215875, 3.906409], [-0.290762, 0.0, 6.168], [3.198262, 2.9075, 6.168], [0.0, 0.0, 0.0], [2.9075, 2.9075, 0.0], [0.0, 0.0, 4.112], [2.9075, 2.9075, 4.112], [2.9075, 0.0, 2.056], [0.0, 2.9075, 2.056], [2.9075, 0.0, 6.168], [0.0, 2.9075, 6.168]]}, "structure_after_relaxing_A": {"symbols": ["O", "O", "O", "O", "O", "O", "O", "O", "O", "O", "O", "O", "In", "In", "In", "In", "La", "Bi", "La", "Bi"], "cell": [[5.815, 0.0, 0.0], [0.0, 5.815, 0.0], [0.0, 0.0, 8.241148]], "positions": [[1.110898, 1.789255, 7.683398], [3.969999, 1.095402, 0.403757], [1.845001, 4.719598, 7.837391], [4.704102, 4.025745, 0.55775], [0.629861, 0.248592, 2.060287], [2.156047, 3.13863, 2.060287], [1.110898, 1.789255, 4.678323], [3.969999, 1.095402, 3.716817], [1.845001, 4.719598, 4.524331], [4.704102, 4.025745, 3.562824], [5.185139, -0.248592, 6.180861], [3.658953, 2.67637, 6.180861], [0.0, -0.0, -0.0], [2.9075, 2.9075, -0.0], [0.0, -0.0, 4.120574], [2.9075, 2.9075, 4.120574], [2.945157, -0.261084, 2.060287], [-0.07226, 2.701823, 2.060287], [2.869843, 0.261084, 6.180861], [0.07226, 3.113177, 6.180861]]}}], "superlattice": {"thicknesses_A": {"Ba₀.₅Pb₀.₅Hf₀.₂₅Ti₀.₇₅O₃": 21.8, "La₀.₅Bi₀.₅InO₃": 26.8}, "atoms_held": [1, 3, 6, 8, 11, 14, 17, 20, 23, 26, 29, 31, 34, 36, 39, 42, 45, 48, 51, 53, 56, 59, 63, 66, 70, 73, 76, 79, 82, 85, 89, 92, 95, 98, 102, 105, 108, 111, 115, 118], "structure_before_relaxing_A": {"symbols": ["O", "O", "O", "O", "O", "O", "O", "O", "O", "O", "O", "O", "O", "O", "O", "O", "O", "O", "O", "O", "O", "O", "O", "O", "O", "O", "O", "O", "O", "O", "O", "O", "O", "Hf", "Hf", "Hf", "Ti", "Ti", "Ti", "Ti", "Ti", "Ti", "Ti", "Ti", "Ba", "Ba", "Ba", "Pb", "Pb", "Pb", "Ba", "Ba", "Pb", "Pb", "Pb", "O", "O", "O", "O", "O", "O", "O", "O", "O", "O", "O", "O", "O", "O", "O", "O", "O", "O", "O", "O", "O", "O", "O", "O", "O", "O", "O", "O", "O", "O", "O", "O", "O", "O", "O", "O", "O", "O", "O", "In", "In", "In", "In", "In", "In", "In", "In", "In", "In", "In", "In", "In", "La", "La", "La", "Bi", "Bi", "Bi", "La", "La", "La", "La", "Bi", "Bi", "Bi"], "cell": [[5.815, 0.0, 0.0], [0.0, 5.815, 0.0], [-0.035414, 9.4e-05, 48.540043]], "positions": [[1.464252, 1.488178, 48.508331], [1.486788, 1.488118, 7.879674], [1.47391, 1.488152, 15.79106], [4.302506, 1.488195, 7.942658], [4.289628, 1.488229, 15.854044], [1.464202, 4.326932, 48.508771], [1.486738, 4.326873, 7.880114], [1.47386, 4.326907, 15.7915], [4.302456, 4.32695, 7.943098], [4.289578, 4.326984, 15.854484], [0.020098, 0.000251, 2.05449], [0.00722, 0.000285, 9.965876], [-0.005658, 0.000319, 17.877262], [2.941373, 2.907313, 2.003116], [2.928495, 2.907347, 9.914502], [2.915617, 2.907381, 17.825888], [1.437891, 1.471241, 3.984922], [1.425013, 1.471275, 11.896308], [1.412135, 1.471309, 19.807694], [4.364319, 1.471266, 3.926945], [4.351441, 1.4713, 11.838331], [4.338563, 1.471334, 19.749717], [1.437803, 4.343768, 3.984441], [1.424925, 4.343802, 11.895827], [1.412047, 4.343836, 19.807213], [4.364231, 4.343793, 3.926464], [4.351353, 4.343827, 11.83785], [4.338475, 4.343861, 19.749236], [5.782024, 5.814783, 5.856896], [5.769146, 5.814817, 13.768282], [2.860749, 2.907721, 5.90827], [2.847871, 2.907755, 13.819656], [2.834993, 2.907789, 21.731042], [0.0, 0.0, 0.0], [5.802122, 3.4e-05, 7.911386], [5.789244, 6.8e-05, 15.822772], [2.894622, 2.907534, 7.911386], [2.881744, 2.907568, 15.822772], [5.808561, 1.7e-05, 3.955693], [5.795683, 5.1e-05, 11.867079], [5.782805, 8.5e-05, 19.778465], [2.901061, 2.907517, 3.955693], [2.888183, 2.907551, 11.867079], [2.875305, 2.907585, 19.778465], [2.876973, 5.814979, 2.005089], [2.864095, 5.815013, 9.916475], [2.851217, 4.7e-05, 17.827861], [5.613853, 2.907749, 2.064862], [5.600975, 2.907783, 9.976248], [5.588097, 2.907817, 17.887634], [2.925149, 5.5e-05, 5.906297], [2.912271, 8.9e-05, 13.817683], [0.188269, 2.907285, 5.846524], [0.175391, 2.907319, 13.75791], [0.162513, 2.907353, 21.669296], [1.075484, 1.789349, 23.258849], [1.075484, 1.789349, 31.499997], [1.075484, 1.789349, 39.741145], [3.934585, 1.095496, 24.220356], [3.934585, 1.095496, 32.461504], [3.934585, 1.095496, 40.702652], [3.969999, 1.095402, 0.403757], [1.809587, 4.719692, 23.412842], [1.809587, 4.719692, 31.65399], [1.809587, 4.719692, 39.895138], [4.668688, 4.025838, 24.374349], [4.668688, 4.025838, 32.615497], [4.668688, 4.025838, 40.856645], [4.704102, 4.025745, 0.55775], [0.594447, 0.248686, 25.876886], [0.594447, 0.248686, 34.118034], [0.594447, 0.248686, 42.359182], [2.120633, 3.138724, 25.876886], [2.120633, 3.138724, 34.118034], [2.120633, 3.138724, 42.359182], [1.075484, 1.789349, 28.494922], [1.075484, 1.789349, 36.73607], [1.075484, 1.789349, 44.977218], [3.934585, 1.095496, 27.533416], [3.934585, 1.095496, 35.774564], [3.934585, 1.095496, 44.015712], [1.809587, 4.719692, 28.34093], [1.809587, 4.719692, 36.582078], [1.809587, 4.719692, 44.823226], [4.668688, 4.025838, 27.379423], [4.668688, 4.025838, 35.620571], [4.668688, 4.025838, 43.861719], [5.149724, 5.566502, 21.756312], [5.149725, 5.566502, 29.99746], [5.149725, 5.566502, 38.238608], [5.149725, 5.566502, 46.479756], [3.623538, 2.676464, 29.99746], [3.623539, 2.676464, 38.238608], [3.623538, 2.676464, 46.479756], [5.779586, 9.4e-05, 23.816599], [5.779586, 9.4e-05, 32.057747], [5.779586, 9.4e-05, 40.298895], [2.872086, 2.907594, 23.816599], [2.872086, 2.907594, 32.057747], [2.872086, 2.907594, 40.298895], [2.9075, 2.9075, 0.0], [5.779586, 9.4e-05, 27.937173], [5.779586, 9.4e-05, 36.178321], [5.779586, 9.4e-05, 44.419469], [2.872086, 2.907594, 27.937173], [2.872086, 2.907594, 36.178321], [2.872086, 2.907594, 44.419469], [2.909742, 5.55401, 25.876886], [2.909742, 5.55401, 34.118034], [2.909742, 5.55401, 42.359182], [5.707326, 2.701917, 25.876886], [5.707326, 2.701917, 34.118034], [5.707326, 2.701917, 42.359182], [2.834428, 0.261178, 21.756312], [2.834428, 0.261178, 29.99746], [2.834428, 0.261178, 38.238608], [2.834428, 0.261178, 46.479756], [0.036846, 3.113271, 29.99746], [0.036846, 3.11327, 38.238608], [0.036846, 3.11327, 46.479756]]}, "structure_after_relaxing_A": {"symbols": ["O", "O", "O", "O", "O", "O", "O", "O", "O", "O", "O", "O", "O", "O", "O", "O", "O", "O", "O", "O", "O", "O", "O", "O", "O", "O", "O", "O", "O", "O", "O", "O", "O", "Hf", "Hf", "Hf", "Ti", "Ti", "Ti", "Ti", "Ti", "Ti", "Ti", "Ti", "Ba", "Ba", "Ba", "Pb", "Pb", "Pb", "Ba", "Ba", "Pb", "Pb", "Pb", "O", "O", "O", "O", "O", "O", "O", "O", "O", "O", "O", "O", "O", "O", "O", "O", "O", "O", "O", "O", "O", "O", "O", "O", "O", "O", "O", "O", "O", "O", "O", "O", "O", "O", "O", "O", "O", "O", "O", "In", "In", "In", "In", "In", "In", "In", "In", "In", "In", "In", "In", "In", "La", "La", "La", "Bi", "Bi", "Bi", "La", "La", "La", "La", "Bi", "Bi", "Bi"], "cell": [[5.815, 0.0, 0.0], [0.0, 5.815, 0.0], [-0.035414, 9.4e-05, 48.540043]], "positions": [[1.136798, 1.643522, 48.038351], [1.486788, 1.488118, 7.879674], [1.428734, 1.463531, 15.774895], [4.302506, 1.488195, 7.942658], [4.248314, 1.47912, 15.86113], [1.658175, 4.687798, 48.136913], [1.486738, 4.326873, 7.880114], [1.369395, 4.277951, 15.785785], [4.302456, 4.32695, 7.943098], [4.220127, 4.338179, 15.85501], [0.112673, -0.038717, 2.000645], [0.00722, 0.000285, 9.965876], [0.087674, -0.166321, 17.894999], [3.000249, 2.897254, 2.102902], [2.928495, 2.907347, 9.914502], [2.698296, 2.898158, 17.795462], [1.491771, 1.427042, 4.02134], [1.425013, 1.471275, 11.896308], [1.360906, 1.311089, 20.008616], [4.421946, 1.372841, 3.955561], [4.351441, 1.4713, 11.838331], [4.3073, 1.360629, 19.646222], [1.507397, 4.290489, 4.022361], [1.424925, 4.343802, 11.895827], [1.590341, 4.292599, 19.994209], [4.473781, 4.368617, 3.908906], [4.351353, 4.343827, 11.83785], [4.329405, 4.323181, 19.640556], [5.78167, 5.730028, 5.866251], [5.769146, 5.814817, 13.768282], [3.074399, 2.910445, 5.922398], [2.847871, 2.907755, 13.819656], [3.246124, 2.728161, 21.645794], [-0.071313, 0.047772, -0.064599], [5.802122, 3.4e-05, 7.911386], [5.807773, 0.052546, 15.834754], [2.894622, 2.907534, 7.911386], [2.985035, 2.923827, 15.836644], [5.680128, 0.053852, 3.948616], [5.795683, 5.1e-05, 11.867079], [5.69869, 0.190608, 19.837196], [2.631636, 2.880561, 3.987024], [2.888183, 2.907551, 11.867079], [3.039947, 3.090513, 19.809322], [2.824387, 5.785713, 2.038914], [2.864095, 5.815013, 9.916475], [2.860158, 0.061809, 17.829587], [5.452858, 3.020747, 2.130763], [5.600975, 2.907783, 9.976248], [6.084034, 3.14478, 17.77742], [2.847049, -0.003601, 5.933561], [2.912271, 8.9e-05, 13.817683], [-0.283887, 3.020244, 5.907552], [0.175391, 2.907319, 13.75791], [0.156996, 3.05993, 21.722167], [1.22986, 1.661286, 23.313002], [1.075484, 1.789349, 31.499997], [1.073289, 1.787832, 39.7202], [3.980605, 1.04312, 24.084943], [3.934585, 1.095496, 32.461504], [3.925324, 1.103039, 40.693435], [4.043437, 1.101842, 0.01722], [1.831535, 4.677612, 23.37888], [1.809587, 4.719692, 31.65399], [1.798131, 4.717405, 39.873891], [4.687477, 4.015202, 24.338862], [4.668688, 4.025838, 32.615497], [4.652826, 4.034213, 40.854523], [4.730001, 4.02529, 0.089334], [0.623989, 0.223249, 25.885866], [0.594447, 0.248686, 34.118034], [0.588519, 0.255772, 42.31448], [2.153583, 3.145522, 25.870788], [2.120633, 3.138724, 34.118034], [2.092028, 3.147223, 42.321991], [1.095769, 1.78828, 28.486536], [1.075484, 1.789349, 36.73607], [1.07741, 1.764817, 44.966638], [3.960782, 1.097602, 27.485819], [3.934585, 1.095496, 35.774564], [3.915833, 1.092022, 44.017926], [1.835087, 4.713882, 28.342881], [1.809587, 4.719692, 36.582078], [1.800287, 4.74848, 44.749961], [4.700996, 4.016424, 27.352066], [4.668688, 4.025838, 35.620571], [4.655331, 4.028976, 43.864121], [5.350469, 5.682072, 21.679335], [5.157093, 5.568295, 29.987677], [5.149725, 5.566502, 38.238608], [5.218412, 5.532442, 46.433371], [3.638175, 2.669276, 29.990657], [3.623539, 2.676464, 38.238608], [3.520985, 2.759582, 46.391207], [5.844147, -0.021875, 23.812567], [5.779586, 9.4e-05, 32.057747], [5.771395, 0.006656, 40.282412], [2.903141, 2.879658, 23.799145], [2.872086, 2.907594, 32.057747], [2.860903, 2.910568, 40.28287], [2.865842, 2.936297, -0.069466], [5.800486, -0.006443, 27.931264], [5.779586, 9.4e-05, 36.178321], [5.782589, 0.025583, 44.35751], [2.901034, 2.90733, 27.928031], [2.872086, 2.907594, 36.178321], [2.801586, 2.908475, 44.366645], [2.943271, 5.558079, 25.829359], [2.909742, 5.55401, 34.118034], [2.898063, 5.558621, 42.345429], [5.754271, 2.701473, 25.856739], [5.707326, 2.701917, 34.118034], [5.676877, 2.717307, 42.3561], [2.866904, 0.232486, 21.753819], [2.841352, 0.257569, 29.996458], [2.834428, 0.261178, 38.238608], [2.790864, 0.283351, 46.402857], [0.053368, 3.108725, 29.990264], [0.036846, 3.11327, 38.238608], [-0.12338, 3.193813, 46.528221]]}}, "run_times": ["r²SCAN relaxation of a strained layer in the DFT code, 4 runs (20 atoms): 59 to 75 s each on 16 vCPUs (AMD EPYC, Intel Xeon).", "r²SCAN bands and permittivity of a strained layer in the DFT code, 2 runs (20 atoms): 84 to 328 s each on 16 vCPUs (AMD EPYC, Intel Xeon).", "r²SCAN, HSE06, dielectric-dependent hybrid and spin–orbit levels of a strained layer in the DFT code, 2 runs (20 atoms): 158 to 277 s each on 16 vCPUs (AMD EPYC, Intel Xeon).", "r²SCAN relaxation of the superlattice (120 atoms): 375 s on 16 vCPUs (Intel Xeon)."]}